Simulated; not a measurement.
{"material": "C2/m TaAs₂(20-1) on Pm-3m HoTl(100)", "family": "joints between two conductors", "design": {"substrate": "HoTl", "film": "TaAs2", "fit": 1}, "method": "One abrupt interface between two stoichiometric slabs in vacuum, at 0 K, with the film strained to the substrate. Indices are on the axes of each space group's standard setting. Each crystal was relaxed beforehand in r²SCAN+rVV10 in VASP. The learned potential PET-MAD ranked its faces and endings, and with D3 chose the arrangement, and but for magnetic metals and some other magnets set the film's thinning and inner displacements and each slab's far face, which DFT holds as they are. r²SCAN+rVV10 in our DFT code (PAW, 480 eV, dipole correction) relaxed up to 6 Å on each side of the interface, and the same atoms of each slab alone, for up to three pairs of endings. The values are those of the pair with the highest work of separation less the cost of its two cuts, which is the potential's less what the bare slabs gain in DFT.", "check_against_measurements": {"summary": "The works were compared with published values for 30 pairs. The 6 pairs of solid elements, whose values rest on estimated surface energies, were 0.27 J/m² off (root mean square), but the 24 of a metal on a carbide, nitride or boride, mostly measured as liquid drops and then raised by 28% (the median by which the solid metals' calculated surface energies exceed their liquids' measured surface tensions), were 1.3 J/m² too high on average, and their differences hardly beat predicting none (1.15 against 1.26 J/m²). The work functions of 41 faces, nearly all of elements, were 0.31 eV off, and 0.11 eV too low on average. Works between other compounds, and the distance, are unchecked. About a fifth of the library was added after this comparison: most of its magnets, ordered alloys and semimetals, every crystal of over 24 atoms, and those with Pr, Nd or a noble gas.", "properties": {"work of separation": {"bar": "missed, with an error in a change of 1.18 J/m², against a bar of 0.45 and 1.44 for predicting no change", "least_change_taken_as_resolved": "1.45 J/m²"}, "contact potential": {"bar": "missed, with an error in a change of 0.41 eV, against a bar of 0.30 and 0.82 for predicting no change", "least_change_taken_as_resolved": "0.45 eV"}}}, "known_limit": "Where our DFT code holds a lanthanide's 4f shell in the core, it uses pslibrary's PAW files with an added f projector. That projector was set by agreement with VASP, so a repeat in VASP isn't wholly independent.", "warnings": ["The 4f electrons of Ho are held in the core, as for a trivalent atom, by pslibrary's PAW files with an added f projector that was set by agreement with VASP.", "Nothing tests how far the two crystals would react in time, or whether this interface could be grown. Other faces, endings or oxygen contents can give very different values."], "caution": "Some of these results are doubtful; see the notes after them.", "substrate": {"formula": "HoTl", "space_group": "Pm-3m", "lattice_lengths_A": [3.731, 3.731, 3.731], "face": "(100)", "cells_in_the_ending": 1, "outer_planes_before_relaxing": "Ho, Tl at 1.9 Å", "on_the_relaxed_bare_face": "each element's outermost atom lies at a depth of 0.0 Å for Ho and 1.7 Å for Tl", "bare_work_function_eV": 3.5}, "film": {"formula": "TaAs2", "space_group": "C2/m", "lattice_lengths_A": [9.348, 3.406, 7.78], "face": "(20-1)", "cells_in_the_ending": 1, "outer_planes_before_relaxing": "As₂, Ta at 0.8 Å, Ta at 1.9 Å, As₂ at 2.6 Å", "on_the_relaxed_bare_face": "each element's outermost atom lies at a depth of 0.0 Å for As and 0.9 Å for Ta", "note": "The lattice lengths are the unstrained crystal's, and the bare levels the strained film's.", "bare_work_function_eV": 5.36}, "fit": "5 cells of TaAs₂(20-1) on 8 of HoTl(100), with [132] along [012], in 111.4 Å² and 154 atoms; the film is strained by −1.9% and −2.0% in the plane and +1.0% along its normal", "values": {"work_of_separation_J_per_m2": 3.41, "shortest_distance_across_A": 2.68, "contact_potential_eV": 1.86}, "standard_errors": {}, "definitions": {"work_of_separation_J_per_m2": "The energy to part the interface into two relaxed slabs, with the film still strained.", "shortest_distance_across_A": "The shortest distance between an atom of the substrate and one of the film.", "contact_potential_eV": "The film's work function less the substrate's, on the bare faces that join."}, "search": ["the learned potential PET-MAD, with D3's dispersion, relaxed 32 placings of 2 pairs of endings, and has a work of separation of 3.48 J/m² for this one", "HoTl ends, before relaxing and in one cell of its face, in Ho, Tl at 1.9 Å", "TaAs₂ ends, before relaxing and in one cell of its face, in As₂, Ta at 0.8 Å, Ta at 1.9 Å, As₂ at 2.6 Å", "the potential has no spin, and was given Y in place of Ho"], "other_endings": [], "bonding": "shortest distance across 2.68 Å (As–Ho, the film's atom first); contacts within 1.17 times their covalent radii and 0.7 Å of both atoms' shortest: As–Ho 20.7 per nm² at 2.68–3.17 Å, Ta–Ho 3.6 per nm² at 3.02–3.29 Å", "structure": {"cell_A": [[3.731, 7.462, 0.0], [-11.193, 7.462, 0.0], [0.0, 0.0, 40.96]], "symbols": "Tl Ho Tl Ho Tl Ho Tl Ho Tl Ho Tl Ho Tl Ho Tl Ho Tl Ho Tl Ho Tl Ho Tl Ho Tl Ho Tl Ho Tl Ho Tl Ho Tl Ho Tl Ho Tl Ho Tl Ho Tl Ho Tl Ho Tl Ho Tl Ho Tl Ho Tl Ho Tl Ho Tl Ho Tl Ho Tl Ho Tl Ho Tl Ho As As Ta Ta As As As As Ta Ta As As As As Ta Ta As As As As Ta Ta As As As As Ta Ta As As As As Ta Ta As As As As Ta Ta As As As As Ta Ta As As As As Ta Ta As As As As Ta Ta As As As As Ta Ta As As As As Ta Ta As As As As Ta Ta As As As As Ta Ta As As As As Ta Ta As As", "substrate_atoms": 64, "positions_from_the_learned_potential_A": [[-5.6, 9.32, 6.69], [-7.46, 7.46, 8.42], [-5.59, 9.33, 10.27], [-7.46, 7.46, 12.21], [-5.6, 9.33, 14.08], [-7.35, 7.47, 16.25], [-5.7, 9.58, 18.03], [-8.72, 7.59, 20.08], [-5.6, 13.06, 6.69], [-7.46, 11.19, 8.42], [-5.59, 13.06, 10.27], [-7.46, 11.19, 12.21], [-5.6, 13.06, 14.08], [-7.42, 11.21, 15.87], [-5.57, 12.95, 17.86], [-7.42, 11.48, 20.01], [-1.86, 5.59, 6.69], [-3.73, 3.73, 8.42], [-1.86, 5.6, 10.27], [-3.73, 3.73, 12.21], [-1.87, 5.6, 14.08], [-3.84, 3.69, 15.93], [-2.0, 5.29, 17.89], [-3.48, 3.34, 20.03], [-1.86, 9.32, 6.69], [-3.73, 7.46, 8.42], [-1.86, 9.33, 10.27], [-3.73, 7.46, 12.21], [-1.87, 9.33, 14.08], [-3.7, 7.48, 16.24], [-2.01, 9.46, 18.08], [-4.74, 7.73, 20.28], [-5.6, 5.59, 6.69], [-3.73, 11.19, 8.42], [-5.59, 5.6, 10.27], [-3.73, 11.19, 12.21], [-5.6, 5.6, 14.08], [-3.71, 11.18, 15.99], [-5.48, 5.52, 18.08], [-3.58, 11.35, 20.08], [-9.33, 9.32, 6.69], [-11.19, 7.46, 8.42], [-9.32, 9.33, 10.27], [0.0, 0.0, 12.21], [-9.33, 9.33, 14.08], [-11.11, 7.48, 16.26], [-9.27, 9.59, 17.86], [2.18, 7.38, 20.09], [1.87, 5.59, 6.69], [0.0, 3.73, 8.42], [1.87, 5.6, 10.27], [0.0, 3.73, 12.21], [1.87, 5.6, 14.08], [-0.04, 3.74, 15.86], [1.8, 5.43, 17.78], [0.13, 3.64, 19.96], [-1.86, 1.86, 6.69], [0.0, 7.46, 8.42], [-1.86, 1.87, 10.27], [0.0, 7.46, 12.21], [-1.87, 1.87, 14.08], [-0.05, 7.49, 16.27], [-1.8, 1.99, 17.84], [-1.3, 7.26, 20.06], [1.98, 5.5, 34.27], [-9.59, 7.18, 34.07], [-6.79, 12.31, 33.36], [-7.78, 8.08, 32.3], [-5.01, 13.2, 31.67], [2.91, 5.97, 31.43], [-7.54, 8.21, 29.58], [-5.58, 12.9, 29.36], [-8.05, 13.54, 28.74], [-7.53, 6.34, 27.62], [-10.0, 6.97, 27.0], [-8.04, 11.68, 26.76], [-7.28, 6.46, 25.01], [-6.89, 14.11, 24.72], [-7.75, 11.79, 23.95], [-8.85, 7.56, 23.16], [-5.81, 12.77, 21.88], [1.84, 5.3, 21.96], [-7.72, 9.97, 34.27], [-4.37, 11.65, 34.07], [-5.3, 9.33, 33.36], [-6.28, 5.1, 32.3], [-3.52, 10.21, 31.67], [-6.79, 10.44, 31.43], [-6.05, 5.22, 29.58], [-4.09, 9.92, 29.36], [-6.56, 10.56, 28.74], [-2.31, 10.82, 27.62], [-4.78, 11.45, 27.0], [-6.54, 8.69, 26.78], [-2.04, 10.93, 24.96], [-5.4, 11.11, 24.75], [-6.3, 8.78, 24.06], [-3.64, 12.05, 23.17], [-4.53, 9.75, 22.21], [-7.89, 9.75, 22.12], [-6.23, 6.99, 34.27], [-2.88, 8.67, 34.07], [-3.81, 6.34, 33.36], [-1.06, 9.58, 32.3], [-2.03, 7.23, 31.67], [-5.3, 7.46, 31.43], [-0.83, 9.7, 29.58], [-2.6, 6.93, 29.36], [-5.07, 7.58, 28.74], [-0.82, 7.83, 27.62], [-3.29, 8.47, 27.0], [-5.05, 5.71, 26.76], [-0.53, 7.96, 24.89], [-3.84, 8.17, 24.68], [-4.82, 5.85, 24.02], [-2.1, 9.06, 22.99], [-2.98, 6.65, 22.15], [-6.61, 6.82, 22.08], [-4.74, 4.0, 34.27], [-1.38, 5.68, 34.07], [-2.31, 3.36, 33.36], [0.43, 6.59, 32.3], [-0.53, 4.24, 31.67], [-3.8, 4.47, 31.43], [0.67, 6.71, 29.58], [-1.11, 3.95, 29.36], [-3.58, 4.59, 28.74], [0.67, 4.85, 27.62], [-1.79, 5.48, 27.0], [-3.57, 2.72, 26.76], [0.98, 5.02, 24.92], [-2.36, 5.2, 24.68], [-3.33, 2.87, 23.98], [-0.54, 6.06, 23.0], [-1.52, 3.76, 22.15], [-5.1, 4.0, 22.11], [0.48, 8.48, 34.27], [0.11, 2.7, 34.07], [2.91, 7.83, 33.36], [-9.27, 11.07, 32.3], [-10.23, 8.72, 31.67], [1.42, 8.95, 31.43], [-9.03, 11.19, 29.58], [0.38, 0.96, 29.36], [-2.08, 1.61, 28.74], [-9.03, 9.32, 27.62], [-0.3, 2.5, 27.0], [1.65, 7.21, 26.74], [-8.76, 9.48, 24.98], [-0.9, 2.22, 24.69], [1.97, 7.35, 23.9], [0.92, 3.09, 23.09], [0.23, 0.96, 21.82], [0.35, 8.46, 22.01]], "relaxed_positions_A": [[-5.6, 9.32, 6.69], [-7.46, 7.46, 8.42], [-5.59, 9.33, 10.27], [-7.46, 7.46, 12.21], [-5.6, 9.33, 14.08], [-7.35, 7.48, 16.21], [-5.72, 9.59, 17.96], [-8.69, 7.7, 20.05], [-5.6, 13.06, 6.69], [-7.46, 11.19, 8.42], [-5.59, 13.06, 10.27], [-7.46, 11.19, 12.21], [-5.6, 13.06, 14.08], [-7.44, 11.22, 15.86], [-5.57, 13.02, 17.83], [-7.4, 11.47, 19.94], [-1.86, 5.59, 6.69], [-3.73, 3.73, 8.42], [-1.86, 5.6, 10.27], [-3.73, 3.73, 12.21], [-1.87, 5.6, 14.08], [-3.88, 3.66, 15.94], [-2.05, 5.33, 17.81], [-3.43, 3.31, 19.97], [-1.86, 9.32, 6.69], [-3.73, 7.46, 8.42], [-1.86, 9.33, 10.27], [-3.73, 7.46, 12.21], [-1.87, 9.33, 14.08], [-3.69, 7.5, 16.15], [-2.03, 9.44, 17.97], [-4.68, 7.75, 20.18], [-5.6, 5.59, 6.69], [-3.73, 11.19, 8.42], [-5.59, 5.6, 10.27], [-3.73, 11.19, 12.21], [-5.6, 5.6, 14.08], [-3.75, 11.21, 15.98], [-5.46, 5.57, 17.97], [-3.51, 11.4, 19.99], [-9.33, 9.32, 6.69], [-11.19, 7.46, 8.42], [-9.32, 9.33, 10.27], [0.0, 0.0, 12.21], [-9.33, 9.33, 14.08], [-11.11, 7.48, 16.12], [-9.32, 9.57, 17.76], [2.19, 7.36, 20.04], [1.87, 5.59, 6.69], [0.0, 3.73, 8.42], [1.87, 5.6, 10.27], [0.0, 3.73, 12.21], [1.87, 5.6, 14.08], [-0.07, 3.76, 15.86], [1.84, 5.47, 17.72], [0.2, 3.78, 19.86], [-1.86, 1.86, 6.69], [0.0, 7.46, 8.42], [-1.86, 1.87, 10.27], [0.0, 7.46, 12.21], [-1.87, 1.87, 14.08], [-0.03, 7.49, 16.23], [-1.76, 1.94, 17.76], [-1.25, 7.28, 19.93], [1.98, 5.46, 34.19], [-9.59, 7.14, 33.99], [-6.78, 12.28, 33.28], [-7.77, 8.05, 32.22], [-5.0, 13.16, 31.59], [2.92, 5.93, 31.35], [-7.54, 8.17, 29.5], [-5.58, 12.87, 29.27], [-8.05, 13.51, 28.66], [-7.53, 6.3, 27.54], [-10.0, 6.94, 26.92], [-8.05, 11.65, 26.69], [-7.27, 6.43, 24.9], [-6.9, 14.08, 24.61], [-7.77, 11.75, 23.9], [-8.81, 7.53, 23.06], [-5.77, 12.77, 21.74], [1.86, 5.28, 21.89], [-7.72, 9.94, 34.19], [-4.36, 11.62, 33.99], [-5.29, 9.29, 33.28], [-6.28, 5.06, 32.22], [-3.51, 10.18, 31.59], [-6.78, 10.41, 31.35], [-6.04, 5.19, 29.5], [-4.09, 9.88, 29.27], [-6.56, 10.53, 28.66], [-2.3, 10.78, 27.54], [-4.77, 11.42, 26.92], [-6.55, 8.66, 26.71], [-2.04, 10.91, 24.85], [-5.39, 11.09, 24.65], [-6.3, 8.75, 23.98], [-3.63, 12.03, 23.05], [-4.48, 9.74, 22.1], [-7.83, 9.74, 22.03], [-6.23, 6.96, 34.19], [-2.87, 8.64, 33.99], [-3.8, 6.31, 33.28], [-1.05, 9.54, 32.22], [-2.02, 7.19, 31.59], [-5.29, 7.43, 31.35], [-0.82, 9.67, 29.5], [-2.59, 6.9, 29.27], [-5.06, 7.54, 28.66], [-0.81, 7.8, 27.54], [-3.28, 8.43, 26.92], [-5.06, 5.68, 26.69], [-0.53, 7.94, 24.79], [-3.82, 8.16, 24.59], [-4.81, 5.82, 23.92], [-2.08, 9.06, 22.89], [-2.94, 6.67, 22.03], [-6.55, 6.82, 21.96], [-4.73, 3.97, 34.19], [-1.38, 5.65, 33.99], [-2.31, 3.32, 33.28], [0.44, 6.56, 32.22], [-0.53, 4.21, 31.59], [-3.8, 4.44, 31.35], [0.67, 6.68, 29.5], [-1.1, 3.91, 29.27], [-3.57, 4.56, 28.66], [0.68, 4.81, 27.54], [-1.79, 5.45, 26.92], [-3.57, 2.7, 26.68], [0.97, 4.97, 24.82], [-2.35, 5.2, 24.57], [-3.32, 2.85, 23.9], [-0.52, 6.06, 22.89], [-1.48, 3.76, 22.03], [-5.06, 4.0, 22.0], [0.49, 8.45, 34.19], [0.12, 2.67, 33.99], [2.92, 7.8, 33.28], [-9.26, 11.03, 32.22], [-10.23, 8.69, 31.59], [1.43, 8.92, 31.35], [-9.03, 11.16, 29.5], [0.39, 0.93, 29.27], [-2.08, 1.57, 28.66], [-9.02, 9.29, 27.54], [-0.29, 2.46, 26.92], [1.65, 7.17, 26.68], [-8.75, 9.44, 24.88], [-0.89, 2.2, 24.58], [1.95, 7.31, 23.85], [0.94, 3.06, 22.96], [0.22, 0.89, 21.8], [0.35, 8.45, 21.92]], "largest_force_eV_per_A": 0.039}, "notes_on_the_results": {"warnings": ["TaAs₂ has few states at its Fermi level, which its faces, strain or doping can therefore move, and it's calculated without spin–orbit coupling.", "The joined cell has rearranged, moving an atom of Ho in HoTl by 1.6 Å, and another search could end elsewhere.", "The crystals have begun to react or mix, and the values include that. These atoms have lost at least half of their shortest bonds to their own crystal, and are bonded to the other: 2 Ho of HoTl (from Tl to As)."]}, "run_times": ["structure search with the learned potential PET-MAD and D3 (154 atoms): 224 s on 16 vCPUs (Intel Xeon).", "r²SCAN+rVV10 relaxation of a slab in our DFT code, 3 runs (64 to 154 atoms): 107 to 544 s each on 16 vCPUs (AMD EPYC).", "r²SCAN+rVV10 single point of a slab in our DFT code (154 atoms): 645 s on 60 vCPUs (AMD EPYC).", "r²SCAN+rVV10 single point of a slab in our DFT code, 2 runs (64 to 90 atoms): 243 to 259 s each on 16 vCPUs (AMD EPYC)."]}